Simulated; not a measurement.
{"stack_from_the_bottom_up": "W(110) | one sheet of h-BN | W(110)", "subject": "The electrical resistance and the adhesion of a thin crystalline layer between two conductors, as at the floor of a via in a chip's wiring.", "series": ["Conductors on both sides of one sheet of h-BN (what changes is the conductor, and with it the match of the lattices)", "Liners between two crystals of W(110) (what changes is the liner, which is one sheet, a film of about 1 nm, or a few such films)"], "method": {"structure": "Plane-wave PAW r²SCAN+rVV10 in our DFT code, at 0 K, with a smooth cutoff centred on 510 eV and no spin–orbit coupling. The slab has 88 atoms and 49 Å², with vacuum beyond it and a dipole correction. Its crystals share one plane lattice, at which each bulk was relaxed along the normal. Each lead's outer planes keep that bulk's spacing, and the upper ones move as one block. The rest was relaxed with 16 k-points in the plane and 0.2 eV of Gaussian smearing, without spin.", "search": "The learned potentials PET-MAD-XS and PET-MAD proposed forms, in 360 relaxations and short anneals. Those varied each crystal's translation and twin, and the number of each lead's atoms at its face (by whole formula units), which come from or go to its bulk. 2 of 2 independent searches ended within 0.01 J/m² of PET-MAD's lowest. r²SCAN+rVV10 relaxed 2 forms, and the lowest that kept both leads' crystals whole is given. The faces, their terminations and orientation, and the repeat were chosen, and not searched. The interfaces were kept sharp, so mixing and reaction weren't tried.", "resistance": "Landauer transmission at zero bias between two semi-infinite perfect crystals, from plane-wave PAW DFT in our DFT code, in r²SCAN, PBEsol, LAK (the meta-GGA of Lebeda, Aschebrock and Kümmel) and PBEsol+SOC (with spin–orbit coupling), all on one structure. The junction's potential comes from a slab of 158 atoms, with about 15 Å or more of each crystal, k-points that span 38 Å or more, a Gaussian smearing of 0.1 eV and no search for lower electronic states. Each crystal's potential comes from a bulk run of its own. The plane waves fade out smoothly around 510 eV in r²SCAN, 480 eV in PBEsol, 570 eV in LAK and 480 eV in PBEsol+SOC. The conductance per area, G, is averaged over the electrons' energies at 300 K, with the atoms at rest, and is summed over 112 inequivalent k-points in r²SCAN, on a fixed mesh of 22×10. With G₁ and G₂ the perfect crystals' ballistic conductances, the specific resistance is 1/G − (1/G₁ + 1/G₂)/2, a formula that takes the arriving electrons' directions to be randomised. 1 fΩ m² is 10⁻¹⁵ Ω m².", "adhesion": "The work of adhesion parts two materials. A bare lead is left with a perfect, pure face, for which any atoms come from or go to its bulk, and a film stays on its other side. Each half keeps the stack's plane lattice, and was shaken and relaxed by r²SCAN+rVV10, with no search for reconstructions. The energies are single points with 36 k-points and 0.15 eV of smearing, extrapolated to none, each with a search for lower electronic states, which tries other magnetic orders in r²SCAN+rVV10 only. rev-vdW-DF2 and vdW-DF-cx use r²SCAN+rVV10's structures, scaled evenly to their own mean volume of the two leads."}, "checks_and_errors": {"resistance": "This method missed its lab check. On sharp joins of 27 pairs of elemental metals, the main method differed from the resistances measured in cold, mostly sputtered multilayers by a factor of 1.8 on average, with 16 too high, and several off by over threefold. A magnet counted by a quarter of the sum of its two spins' resistances. Without the 4 pairs that mix most in those samples the mean factor was 1.6. Where two pairs' measurements differ by over 75%, it ordered them rightly 83% of the time. Through a layer of h-BN it was many orders of magnitude under the one measurement, whose transferred sheet may not have been in clean contact. We found no usable measurement for a conducting liner, a residue or a compound's join. As a second code, SIESTA with TBtrans repeated 88 of our smaller junctions in PBEsol, on the same structures and by the same formula. Of those, 53 had a liner or residue, and 81 were drawn at random. It gave no result on 2 more. It hadn't finished 2 more. Our DFT code's whole resistance differed from SIESTA's by a median 1.9%, and by at most 17%.", "adhesion": "Works of adhesion missed our lab check, on 12 similar pairs, nearly all with Cu. Clean cells at 0 K differed from the measurements, most of which were made hot, by 99% of their size on average (10 too high).", "our_tests_of_these_stacks": "In 12 stacks, longer leads with refined k-points moved the resistance by under 4%, but by 9% through graphene. In eight, denser k-points moved the work by under 1%. Relaxing 4 Å more of each lead moved the work by up to 3%, and the resistance by up to 4% in six joins and by 5, 9 and 21% through three crystalline films. In 11 such stacks drawn at random, a search of twice the effort from another seed found a form over 0.01 J/m² lower once, by 0.08 J/m². The match matters more: Mo(001) | TiN(001) | Mo(001) had about three times the resistance and twice the adhesion with Mo[100] along TiN[110], atom for atom, as with their cube axes aligned, at 8:9 cells.", "limits": "The film has no vacancies or grain boundaries, and its atoms are at rest, so it lacks a real film's own resistivity, and its resistance needn't rise with its thickness. A real liner is often amorphous, off its formula or oxidised. A small repeat has no widely spaced misfit dislocations, and fixes the crystals' orientation and strain."}, "layers_in_r²SCAN+rVV10": {"lower W": {"crystal": "bcc", "surface_cells": 7, "principal_strains_in_the_plane_percent": [0.8, -1.6], "strain_along_the_normal_percent": 0.4}, "h-BN": {"crystal": "h-BN", "surface_cells": 9, "principal_strains_in_the_plane_percent": [1.6, -0.8], "height_from_its_lowest_atom_to_its_highest_A": 1.45, "mean_and_largest_distance_of_an_atom_from_its_crystal's_site_A": [0.51, 0.76], "least_angle_between_its_closest_rows_(zigzag_in_the_sheet)_and_those_of_the_crystal_below_deg": 6}, "upper W": {"crystal": "bcc", "surface_cells": 7, "principal_strains_in_the_plane_percent": [0.8, -1.6], "strain_along_the_normal_percent": 0.4, "least_angle_between_its_closest_rows_(zigzag_in_the_sheet)_and_those_of_the_crystal_below_deg": 6}, "atoms_added_to_the_lower_and_the_upper_lead's_perfect_face": [0, 0]}, "resistance": {"by_method": {"r²SCAN": {"specific_resistance_fOhm_m2": 7.45, "conductance_per_fOhm_m2": 0.1155, "perfect_crystal's_ballistic_conductance_per_fOhm_m2": 0.827, "percent_of_channels_reflected": 86.0, "change_in_the_resistance_on_every_other_k_point_percent": 1.5}, "PBEsol": {"specific_resistance_fOhm_m2": 5.88, "conductance_per_fOhm_m2": 0.1434, "perfect_crystal's_ballistic_conductance_per_fOhm_m2": 0.914, "percent_of_channels_reflected": 84.3, "change_in_the_resistance_on_every_other_k_point_percent": -5.5}, "LAK": {"specific_resistance_fOhm_m2": 9.75, "conductance_per_fOhm_m2": 0.08965, "perfect_crystal's_ballistic_conductance_per_fOhm_m2": 0.712, "percent_of_channels_reflected": 87.4, "change_in_the_resistance_on_every_other_k_point_percent": 1.4}, "PBEsol+SOC": {"specific_resistance_fOhm_m2": 6.8, "conductance_per_fOhm_m2": 0.1236, "perfect_crystal's_ballistic_conductance_per_fOhm_m2": 0.777, "percent_of_channels_reflected": 84.1, "change_in_the_resistance_on_every_other_k_point_percent": -1.0}}, "range_across_methods_as_percent_of_their_mean": 51.8, "what_it_adds_to_a_via_of_10_by_10_nm_in_r²SCAN_ohm": 74.5}, "adhesion": {"lower W | h-BN": {"work_of_adhesion_J_m2": {"r²SCAN+rVV10": 1.47, "rev-vdW-DF2": 1.28, "vdW-DF-cx": 1.46}, "work_functions_of_the_parted_faces_in_r²SCAN+rVV10_eV": {"lower half": 4.98, "upper half": 3.89}}, "h-BN | upper W": {"work_of_adhesion_J_m2": {"r²SCAN+rVV10": 1.47, "rev-vdW-DF2": 1.28, "vdW-DF-cx": 1.45}, "work_functions_of_the_parted_faces_in_r²SCAN+rVV10_eV": {"lower half": 3.93, "upper half": 4.98}}}, "with_copper_for_comparison": {"Cu(111) | one sheet of h-BN | Cu(111)": {"specific_resistance_fOhm_m2": {"r²SCAN": 11.7, "PBEsol": 9.24, "LAK": 14.3}, "work_of_adhesion_J_m2": {"r²SCAN+rVV10": 0.59, "rev-vdW-DF2": 0.46, "vdW-DF-cx": 0.57}}}, "bonds_and_charges_in_r²SCAN+rVV10": {"lower W | h-BN": {"spacing_of_the_two_first_layers_A": 2.64, "their_ranges_of_heights_A": [0.15, 1.45], "pairs_of_the_two_materials": {"W-B": {"shortest_A": 2.48, "within_2.75_A": {"per_nm2": 18.3, "mean_A": 2.58}}, "W-N": {"shortest_A": 2.18, "within_2.59_A": {"per_nm2": 10.2, "mean_A": 2.26}}}, "atoms_at_the_interface": {"lower W": {"W": {"atoms": 7, "mean_bader_charge_e": 0.17}}, "h-BN": {"B": {"atoms": 9, "mean_bader_charge_e": 2.03}, "N": {"atoms": 9, "mean_bader_charge_e": -2.3}}}}, "h-BN | upper W": {"spacing_of_the_two_first_layers_A": 2.75, "their_ranges_of_heights_A": [1.45, 0.1], "pairs_of_the_two_materials": {"B-W": {"shortest_A": 2.48, "within_2.75_A": {"per_nm2": 20.4, "mean_A": 2.63}}, "N-W": {"shortest_A": 2.18, "within_2.59_A": {"per_nm2": 8.1, "mean_A": 2.24}}}, "atoms_at_the_interface": {"h-BN": {"B": {"atoms": 9, "mean_bader_charge_e": 2.03}, "N": {"atoms": 9, "mean_bader_charge_e": -2.3}}, "upper W": {"W": {"atoms": 7, "mean_bader_charge_e": 0.14}}}}, "the leads' deeper relaxed planes": {"lower W": {"W": {"atoms": 14, "mean_bader_charge_e": 0.01}}, "upper W": {"W": {"atoms": 14, "mean_bader_charge_e": 0.01}}}, "net_bader_charge_e_per_nm2": {"lower W": 2.6, "h-BN": -4.8, "upper W": 2.3}}, "notes": ["The h-BN is buckled or distorted, with its atoms 0.5 Å from its crystal's sites on average, and up to 0.8 Å."], "structure": {"about": "The relaxed slab. Its first 14 atoms and its next 14 are perfect crystal, which the lower and the upper lead continue.", "cell_A": [[4.4009, 0.0, 0.0], [-2.2005, 11.1586, 0.0], [0.0, 0.0, 37.0]], "atoms_A": [["W", 2.2, 4.782, 8.743], ["W", 0.0, 3.188, 8.743], ["W", 2.2, 1.594, 8.743], ["W", 0.0, 0.0, 8.743], ["W", 0.0, 9.564, 8.743], ["W", 2.2, 7.97, 8.743], ["W", 0.0, 6.376, 8.743], ["W", 2.2, 3.188, 6.5], ["W", 0.0, 1.594, 6.5], ["W", 2.2, 0.0, 6.5], ["W", 2.2, 9.564, 6.5], ["W", 0.0, 7.97, 6.5], ["W", 2.2, 6.376, 6.5], ["W", 0.0, 4.782, 6.5], ["W", -0.003, 4.784, 27.527], ["W", 2.197, 3.19, 27.527], ["W", -0.003, 1.596, 27.527], ["W", 2.197, 0.002, 27.527], ["W", 2.197, 9.566, 27.527], ["W", -0.003, 7.972, 27.527], ["W", 2.197, 6.378, 27.527], ["W", -0.003, 6.378, 29.77], ["W", 2.197, 4.784, 29.77], ["W", -0.003, 3.19, 29.77], ["W", 2.197, 1.596, 29.77], ["W", -0.003, 0.002, 29.77], ["W", -0.003, 9.566, 29.77], ["W", 2.197, 7.972, 29.77], ["W", 2.225, 9.565, 15.374], ["W", 0.022, 7.986, 15.423], ["W", 2.232, 6.406, 15.523], ["W", 0.012, 4.782, 15.426], ["W", 2.212, 3.19, 15.426], ["W", 0.03, 1.567, 15.523], ["W", 0.023, 11.144, 15.422], ["W", 2.201, 7.947, 13.215], ["W", 0.005, 6.352, 13.251], ["W", 2.209, 4.774, 13.252], ["W", 0.008, 3.198, 13.252], ["W", 2.203, 1.619, 13.25], ["W", 0.001, 0.024, 13.214], ["W", 0.001, 9.565, 13.19], ["W", 2.201, 6.371, 10.993], ["W", 0.001, 4.779, 10.995], ["W", 2.201, 3.192, 10.995], ["W", 0.001, 1.6, 10.993], ["W", 2.2, 0.006, 10.983], ["W", 2.2, 9.565, 10.98], ["W", 0.0, 7.965, 10.984], ["B", -0.736, 7.003, 17.806], ["B", 1.466, 5.916, 18.545], ["B", -0.734, 4.641, 18.841], ["B", 1.467, 3.331, 18.841], ["B", 3.667, 2.057, 18.544], ["B", 1.464, 0.969, 17.806], ["B", 1.471, 10.871, 17.448], ["B", -0.735, 9.565, 17.39], ["B", 1.471, 8.26, 17.449], ["N", 2.19, 6.997, 17.814], ["N", -0.013, 5.912, 18.512], ["N", 2.19, 4.628, 18.681], ["N", -0.01, 3.343, 18.681], ["N", 2.188, 2.059, 18.512], ["N", -0.011, 0.975, 17.813], ["N", -0.008, 10.856, 17.605], ["N", 2.193, 9.565, 17.556], ["N", -0.008, 8.275, 17.605], ["W", 0.012, -0.001, 20.861], ["W", 0.004, 9.566, 20.865], ["W", 2.211, 7.974, 20.86], ["W", 0.025, 6.375, 20.768], ["W", 2.222, 4.789, 20.853], ["W", 0.021, 3.183, 20.852], ["W", 2.227, 1.597, 20.768], ["W", 0.001, 1.573, 23.032], ["W", 2.206, -0.009, 23.039], ["W", 2.206, 9.565, 23.028], ["W", 0.004, 7.981, 23.038], ["W", 2.2, 6.4, 23.032], ["W", -0.002, 4.794, 23.05], ["W", 2.198, 3.179, 23.05], ["W", -0.003, 3.19, 25.284], ["W", 2.199, 1.594, 25.28], ["W", -0.002, 0.0, 25.284], ["W", -0.002, 9.566, 25.279], ["W", 2.199, 7.973, 25.284], ["W", -0.002, 6.38, 25.28], ["W", 2.198, 4.783, 25.283]]}, "run_times": ["r²SCAN+rVV10 relaxation of a bulk crystal, in our DFT code (1 atoms): 6 s on 16 vCPUs (AMD EPYC).", "r²SCAN+rVV10 relaxation of a bulk crystal, in our DFT code (4 atoms): 12 s on 8 vCPUs (AMD EPYC).", "r²SCAN+rVV10 relaxation of the bulk crystals on their common plane lattice, in our DFT code (4 atoms): 54 s on 16 vCPUs (AMD EPYC).", "search for the stack's forms with the learned potentials PET-MAD-XS and PET-MAD, 2 runs (88 atoms): 398 to 448 s each on 16 vCPUs (AMD EPYC, Intel Xeon).", "r²SCAN+rVV10 relaxation of the stack, in our DFT code, 2 runs (88 atoms): 18 to 20 s each on one H200.", "r²SCAN+rVV10 single point, in our DFT code, 2 runs (53 to 88 atoms): 29 to 48 s each on one H200.", "r²SCAN+rVV10 relaxation of one of the parted halves, in our DFT code, 3 runs (35 to 53 atoms): 46 to 90 s each on 16 vCPUs (AMD EPYC).", "r²SCAN+rVV10 single point, in our DFT code, 3 runs (35 to 53 atoms): 456 to 485 s each on 16 vCPUs (AMD EPYC).", "rev-vdW-DF2 relaxation of a bulk crystal, in our DFT code (1 atoms): 6 s on 16 vCPUs (AMD EPYC).", "rev-vdW-DF2 single point, in our DFT code, 3 runs (35 to 53 atoms): 171 to 243 s each on 16 vCPUs (AMD EPYC).", "vdW-DF-cx relaxation of a bulk crystal, in our DFT code (1 atoms): 8 s on 16 vCPUs (AMD EPYC).", "vdW-DF-cx single point, in our DFT code, 3 runs (35 to 53 atoms): 184 to 281 s each on 16 vCPUs (AMD EPYC).", "rev-vdW-DF2 single point, in our DFT code, 2 runs (53 to 88 atoms): 17 to 27 s each on one H200.", "vdW-DF-cx single point, in our DFT code, 2 runs (53 to 88 atoms): 22 to 28 s each on one H200.", "r²SCAN+rVV10 relaxation of one of the parted halves, in our DFT code (53 atoms): 11 s on one H200.", "r²SCAN transmission in our DFT code (158 atoms): 80 s on one H200.", "PBEsol transmission in our DFT code (158 atoms): 85 s on one H200.", "LAK transmission in our DFT code (158 atoms): 91 s on one H200.", "PBEsol+SOC transmission in our DFT code (158 atoms): 304 s on one H200."]}